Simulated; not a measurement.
{"formula": "YZr2In", "space_group": "P4/mmm", "property": "orbital make-up of the electronic states", "method": {"name": "r²SCAN, with Löwdin's projections of the states", "program": "our DFT code", "known_error": "In our tests on 61 crystals, our DFT code and VASP agreed within 0.05 eV on a centre and 1 point on a share nine times in ten, but another choice of orbitals often changes a share by 10 to 60% of itself, and typically moves a centre by 0.1 eV, or by 0.3 for an early metal's d and 0.7 for a metal's p."}, "notes": ["Our DFT code projects the states on free atoms' orbitals, made orthogonal by Löwdin's method, and our own script averages over energy, so counts and shares are approximate.", "A shell's centre is the mean energy of the middle 80% of its filled states, over all its element's atoms, and its marks are the means around their 10% and 90% points. Its count includes its share of the bonds, so a formally empty shell has one too.", "Energies are from the Fermi level, and states are counted down to −17 eV. A shell may have gaps between its marks, so its centre is a mean and needn't be a level. Weight in a distant band can pull a mark far out, and the centre too.", "Densities of states are of both spins, and are converged to about 5%, except beside narrow peaks and in dips. Those at the Fermi level are averaged over about 0.1 eV, so beside a steep edge they take in its tail.", "The rest of the states lies in shells that aren't named, such as most elements' outer s, or in no orbital, as between the atoms. Most metals' empty p shells aren't projected on, so their neighbours' counts and shares take in part of that weight.", "The d shell of Y is wide enough to take in part of the neighbours' states, so its weight in the filled states and at the Fermi level can be too high.", "These states are calculated without spin–orbit coupling, which would split In 5p."], "caution": "The crystal's structure or ground state is in some doubt; see the notes after the results.", "values": {"filled_shells": {"Y 4d": {"electrons_per_atom": 2.2, "centre_eV": -1.45, "lower_mark_eV": -4.1, "upper_mark_eV": -0.3}, "Zr 4d": {"electrons_per_atom": 3.1, "centre_eV": -1.16, "lower_mark_eV": -3.1, "upper_mark_eV": -0.2}, "In 5s": {"electrons_per_atom": 1.1, "centre_eV": -6.0, "lower_mark_eV": -6.7, "upper_mark_eV": -4.5}, "In 5p": {"electrons_per_atom": 2.5, "centre_eV": -2.03, "lower_mark_eV": -3.4, "upper_mark_eV": -0.9}}, "states_at_the_fermi_level_per_eV_per_atom": 0.88, "mean_states_per_eV_per_atom_in_ranges_from_the_fermi_level": {"−1.5 to 0 eV": 1.15, "−0.3 to 0 eV": 0.96, "0 to 0.3 eV": 0.76, "0 to 1.5 eV": 0.98}, "shares_at_the_fermi_level_percent": {"Zr 4d": 66, "Y 4d": 21, "In 5p": 4, "the rest": 9}, "states_at_the_fermi_level_per_eV_per_atom_of_its_element": {"Y 4d": 0.73, "Zr 4d": 1.16, "In 5s": 0.005, "In 5p": 0.14}}, "structure": {"cell": {"a": 4.571, "c": 4.634}, "sites": [["Y", "1a", 0, 0, 0], ["Zr", "2e", 0, 0.5, 0.5], ["In", "1c", 0.5, 0.5, 0]], "relaxed_in": "r²SCAN", "starting_structure": "a calculated one from the Open Quantum Materials Database"}, "ground_state": {"method": "r²SCAN", "program": "our DFT code", "energy_above_hull_meV_per_atom": 127, "magnetic_order": "antiferromagnetic"}, "notes_on_the_results": {"notes": ["Within 1.5 eV of the Fermi level the density of states, per eV and atom and averaged over about 0.1 eV, is highest (1.91) at −1.35 eV. It stays above half of that from −1.68 to −1.12 eV, which reaches beyond those 1.5 eV. Within 1.5 eV of the Fermi level it is lowest (0.32) at the upper end of that range.", "The remaining notes are on the crystal's structure and ground state.", "DFT often gives a metal weak moments that the real one lacks, so this one's may not be real."]}, "run_times": {"this_property": ["Our DFT code, r²SCAN single point with density of states (8 atoms, 256 k-points, 1,575-point k-mesh for the density of states, spin-polarised): 32 s on 16 vCPUs (Intel Xeon)."]}}